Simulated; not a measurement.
{"formula": "BaCrV2O8", "space_group": "P-3m1", "property": "magnetic ordering temperature, exchange couplings and magnons", "method": {"name": "r²SCAN+U (U = 1 eV on Cr and 1 eV on V) fit to collinear orders' energies, with a classical Monte Carlo", "program": "The DFT code and UppASD 6.0.2", "known_error": "On oxides and fluorides with a U it was mostly too low, and came within a quarter of the measured ordering temperature for 7 of 9 in our first test but only 1 of 11 in a second, where it gave 0.1 to 2 times the measured one, and it was far too high for a ferromagnetic iodide."}, "notes": ["These values belong to the calculated collinear order, which may well not be the real one, and another order would have others.", "The couplings are from the energies of collinear orders, with the relaxed crystal held. 6 runs were made, in cells of up to 24 atoms. The k-meshes have 48 to 54 points.", "They are fitted to E = −Σ J e·e over pairs of unit vectors, so a positive J favours parallel spins. There are 3 couplings, out to 8.9 Å, which take in those of longer bonds. They have as many terms as there are energies, so nothing tests the fit.", "The model leaves out anisotropy, which can hold a collinear order against a small gain.", "The Curie–Weiss temperature is much rougher than an ordering temperature, and can have the wrong sign where couplings compete.", "A coupling's neighbours are the number of such pairs that an atom of its first site has, on average.", "With the same couplings, quantum spins S would have mean-field and Curie–Weiss temperatures (S + 1)/S times as large as these classical ones.", "With a U the couplings and magnons may still be too strong. Classical spins order too low, which can hide that in the temperature.", "The remaining notes are on the crystal's structure and ground state.", "r²SCAN+U can choose the wrong magnetic order, or give one to a crystal that really has none."], "caution": "Some of these results are doubtful; see the notes after them.", "structure": {"cell": {"a": 5.452, "c": 7.039}, "sites": [["Ba", "1a", 0, 0, 0], ["Cr", "1b", 0, 0, 0.5], ["V", "2d", "1/3", "2/3", 0.2662], ["O", "2d", "1/3", "2/3", 0.032], ["O", "6i", 0.1588, 0.8412, 0.3379]], "relaxed_in": "r²SCAN+U (U = 1 eV on Cr and 1 eV on V)", "starting_structure": "a calculated one from the Alexandria database"}, "values": {"neel_temperature_K": null, "mean_field_temperature_K": null, "curie_weiss_temperature_K": -22, "model_keeps_the_order": false, "magnon_bandwidth_meV": null, "mean_spins_with_what_they_induce_μB": {"Cr": 2.0}, "chief_couplings": [{"pair": "Cr–Cr", "distance_Å": 5.45, "neighbours": 6, "spins": "67% opposed", "J_meV": -0.86}, {"pair": "Cr–Cr", "distance_Å": 7.04, "neighbours": 2, "spins": "opposed", "J_meV": -0.23}, {"pair": "Cr–Cr", "distance_Å": 8.9, "neighbours": 12, "spins": "33% opposed", "J_meV": 0.0}]}, "ground_state": {"method": "r²SCAN+U", "program": "dft", "energy_above_hull_meV_per_atom": 53, "magnetic_order": "antiferromagnetic"}, "notes_on_the_results": {"notes": ["All of one atom's couplings add up to: Cr +2.19 meV. In such a sum each counts as positive where it favours this order. In the model, parallel spins lie 3.9 meV per spin above this order, with the structure held.", "Cooled in UppASD, the model ends in a spiral or canted state, 0.43 meV per spin below this order. That gain is 28.3% of the cooled state's energy. In that state the Cr–Cr pairs at 5.45 Å that are parallel in this order have a mean cosine of −0.50, and the Cr–Cr pairs at 5.45 Å that are opposed in this order have a mean cosine of −0.50.", "In a classical Monte Carlo (UppASD) the cooled state orders at 6.1 K, against 12 K in mean field. Since that state isn't the collinear order that was calculated, neither of its temperatures is given as a value.", "The remaining notes are on the crystal's structure and ground state.", "In our tests on oxides of tetravalent or pentavalent Cr, so narrow a gap in r²SCAN with a U was typically a quarter of HSE06's. So it may be several times too narrow, though the only one that we could set against measurement was too wide."]}, "run_times": {"this_property": ["r²SCAN+U single point, 4 runs (24 atoms, 48 k-points, spin-polarised): 16 to 19 s each on 16 vCPUs (AMD EPYC), summing to 69 s.", "r²SCAN+U single point, 2 runs (24 atoms, 54 k-points, spin-polarised): 66 s each on 4 vCPUs (AMD EPYC).", "UppASD, classical Heisenberg Monte Carlo temperature scan with the model's ground state (2 spins and 20 couplings per cell, supercells of some thousands of spins): 28 s on 16 vCPUs (AMD EPYC).", "Together these used 35 vCPU-minutes."]}}